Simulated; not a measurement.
{"formula": "BaMg30NiO32", "space_group": "P4/mmm", "property": "band gap", "method": {"name": "HSE06, without phonons or spin–orbit coupling", "program": "dft", "known_error": "In our tests on 44 magnetic insulators of 3d metals, HSE06 missed the measured gap, mostly an edge of absorption, by 0.7 eV on average, and was usually too wide."}, "notes": ["Excitations within a partly filled d shell can absorb light far below this gap.", "The remaining notes are on the crystal's structure and ground state.", "r²SCAN+U can choose the wrong magnetic order, or give one to a crystal that really has none."], "structure": {"cell": {"a": 8.545, "c": 8.532}, "sites": [["Ba", "1a", 0, 0, 0], ["Mg", "1c", 0.5, 0.5, 0], ["Mg", "1d", 0.5, 0.5, 0.5], ["Mg", "2e", 0, 0.5, 0.5], ["Mg", "2f", 0, 0.5, 0], ["Mg", "4j", 0.2571, 0.2571, 0], ["Mg", "4k", 0.2499, 0.2499, 0.5], ["Mg", "8s", 0.2571, 0, 0.2573], ["Mg", "8t", 0.2507, 0.5, 0.251], ["Ni", "1b", 0, 0, 0.5], ["O", "2g", 0, 0, 0.2776], ["O", "2h", 0.5, 0.5, 0.2516], ["O", "4i", 0, 0.5, 0.2555], ["O", "4l", 0.2785, 0, 0], ["O", "4m", 0.2571, 0, 0.5], ["O", "4n", 0.2556, 0.5, 0], ["O", "4o", 0.2515, 0.5, 0.5], ["O", "8r", 0.2494, 0.2494, 0.2498]], "relaxed_in": "r²SCAN+U (U = 2.4 eV on Ni)", "starting_structure": "a calculated one from the Materials Project"}, "values": {"band_gap_eV": 4.72, "gap_type": null, "least_direct_gap_eV": null, "sizes_of_the_largest_moments_within_atomic_spheres_μB": {"Ni": 1.65}}, "ground_state": {"method": "r²SCAN+U", "program": "dft", "energy_above_hull_meV_per_atom": 83, "band_gap_eV": 3.55, "magnetic_order": "antiferromagnetic"}, "notes_on_the_results": {"notes": ["Whether the gap is direct is left open, since the calculated cell, of 128 atoms, is nearly 64 copies of a smaller one, whose bands it folds together.", "The remaining notes are on the crystal's structure and ground state.", "The spins lie 8.5 Å or more apart and hardly couple, so they would be paramagnetic at all but the lowest temperatures."]}, "run_times": {"this_property": ["HSE06 single point with band energies (128 atoms, 4 k-points, bands at 1 k-point, spin-polarised): 2.1 min on 32 vCPUs (Intel Xeon)."]}}